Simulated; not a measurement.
{"formula": "C5H9N3S", "space_group": "P-1", "property": "relaxed structure and formation energy", "method": {"name": "r²SCAN+rVV10", "program": "dft", "known_error": "On molecular and organic crystals with hydrogen in our tests, none with a Hubbard U, it put 14 formation energies 0.1 eV per atom below their measured enthalpies, and made volumes 5% too small, on average. Its competing phases and elements may have used any of our builds. Put on one zero, their energies agreed within 0.13 meV per atom in nine of ten, but about one magnetic run in fifty ended in another state."}, "notes": ["The hull is built from a list of measured and predicted phases of these elements, in the same method. Most of those were relaxed by a learned potential and then loosely by DFT, which in a few left the potential's cell as it was.", "The formation energy leaves out zero-point energy, which matters with so much hydrogen, and in our tests those of compounds rich in N–H bonds lay 0.06 to 0.19 eV per atom below their measured enthalpies.", "The cohesive energy is relative to free atoms, and not to free molecules.", "An organic compound can lie far above the hull and still keep, since its bonds change only over high barriers.", "The groups are judged by their atoms' distances, and leave out bonds to metals.", "A label such as C1 counts that element's sites, in the structure's order.", "The formation energy is relative to graphite, H₂ molecules, N₂ molecules and orthorhombic S₈.", "In a crystal of molecules, the gap in r²SCAN+rVV10 was typically 35 to 45% narrower than by G₀W₀ in our tests."], "values": {"formation_energy_eV_per_atom": -0.054, "energy_above_hull_meV_per_atom": 208, "cohesive_energy_eV_per_atom": 4.33, "band_gap_eV": 2.73, "gap_is_direct": false, "least_direct_gap_eV": 2.83, "density_g_per_cm3": 1.35, "volume_Å3_per_atom": 9.76, "magnetic_order": "none", "covalent_groups_of_non_metals_per_formula_unit": {"C5H9N3S": 1}, "dimensions_of_bonding": 0, "is_polar": false, "nearest_neighbours_Å": {"H–N": 1.01, "C–H": 1.09, "C–N": 1.29, "C–S": 1.7}, "neighbours": {"C1": "1 H at 1.10 Å, 1 N at 1.29 Å and 1 C at 1.43 Å (N–C–C 121°)", "C2": "2 N at 1.32 and 1.35 Å (117° apart) and 1 S at 1.70 Å", "C3 and C4": "1 H at 1.09 Å and 2 C at 1.34 to 1.48 Å (C–C–C 122 to 125°)", "C5": "3 H (2 at 1.09 and 1 at 1.10 Å) and 1 C at 1.48 Å", "H1, H3, H5, H7, H8 and H9": "1 C at 1.09 to 1.10 Å", "H2 and H6": "1 N at 1.02 to 1.03 Å, facing 1 S at 2.37 to 2.47 Å (N–H···S 150 to 168°)", "H4": "1 N at 1.01 Å, facing 1 S at 2.62 Å (N–H···S 125°)", "N1": "1 C at 1.29 Å and 1 N at 1.36 Å (C–N–N 116°)", "N2": "2 H at 1.01 and 1.02 Å (119° apart) and 1 C at 1.32 Å", "N3": "1 H at 1.03 Å, 1 C at 1.35 Å and 1 N at 1.36 Å (C–N–N 120°)", "S": "1 C at 1.70 Å"}, "lowest_mixture_of_other_formulas": [{"formula": "(NH4)2S", "space_group": "Fm-3m", "share_of_atoms": 0.611, "formation_energy_eV_per_atom": -0.377, "structure_is_from": "OQMD"}, {"formula": "C", "share_of_atoms": 0.25}, {"formula": "C3H6N6", "space_group": "P2_1/c", "share_of_atoms": 0.139, "formation_energy_eV_per_atom": -0.23}], "energy_above_that_mixture_meV_per_atom": 208}, "measured": ["Measured at 298 K: a = 5.867 Å, b = 8.031 Å, c = 9.079 Å, α = 104.14°, β = 101.04° and γ = 106.35° (Arfan and Rukiah, Acta Crystallographica E, 2015; COD 2240394). The relaxed volume is 8.0% smaller. In the measured cell, the relaxed fractional coordinates put every atom but H within 0.14 Å of its measured place, and every H within 0.63 Å. A measured place of H is often rough, above all where it was found with X-rays, which hardly see H and put it too near the atom that it is bonded to. One C atom's nearest S in the measured crystal lies at 1.64 Å, and in the relaxed one those two lie 1.70 Å apart. Either the calculation or the measurement may be at fault, since published coordinates are often much less sure than the cell.", "Measured: volume 10.62 Å³/atom (298 K, diffraction)."], "structure": {"cell": {"a": 5.831, "b": 7.729, "c": 8.888, "alpha": 107.53, "beta": 100.43, "gamma": 106.05}, "sites": [["C", "2i", 0.0025, 0.4197, 0.2826], ["C", "2i", 0.0974, 0.2537, 0.8975], ["C", "2i", 0.1442, 0.2251, 0.422], ["C", "2i", 0.1923, 0.3592, 0.3534], ["C", "2i", 0.3321, 0.1551, 0.4953], ["H", "2i", 0.0468, 0.8391, 0.5775], ["H", "2i", 0.1744, 0.9492, 0.0681], ["H", "2i", 0.1903, 0.6536, 0.7225], ["H", "2i", 0.2714, 0.7891, 0.1449], ["H", "2i", 0.2742, -0.0025, 0.4365], ["H", "2i", 0.3172, 0.4893, 0.8661], ["H", "2i", 0.3526, 0.1872, 0.627], ["H", "2i", 0.3796, 0.426, 0.3486], ["H", "2i", 0.5146, 0.2203, 0.4814], ["N", "2i", 0.058, 0.5564, 0.226], ["N", "2i", 0.135, 0.8391, 0.1107], ["N", "2i", 0.1371, 0.3988, 0.8393], ["S", "2i", 0.3434, 0.1954, 0.971]], "relaxed_in": "r²SCAN+rVV10", "before_relaxation": {"source": "a measured one from the Crystallography Open Database", "space_group": "P-1", "cell": {"a": 5.867, "b": 8.031, "c": 9.079, "alpha": 104.14, "beta": 101.04, "gamma": 106.35}, "sites": [["C", "2i", 0.013, 0.4253, 0.2736], ["C", "2i", 0.111, 0.2572, 0.907], ["C", "2i", 0.13, 0.2312, 0.4135], ["C", "2i", 0.175, 0.3607, 0.3476], ["C", "2i", 0.316, 0.159, 0.485], ["H", "2i", 0.0396, 0.8334, 0.5946], ["H", "2i", 0.1528, 0.8675, 0.0288], ["H", "2i", 0.1663, 0.6567, 0.7482], ["H", "2i", 0.236, 0.7923, 0.1536], ["H", "2i", 0.2677, 0.0298, 0.4486], ["H", "2i", 0.2922, 0.4584, 0.841], ["H", "2i", 0.3466, 0.2007, 0.6025], ["H", "2i", 0.3542, 0.4375, 0.3695], ["H", "2i", 0.4743, 0.2148, 0.4651], ["N", "2i", 0.0486, 0.5539, 0.2122], ["N", "2i", 0.1319, 0.844, 0.1151], ["N", "2i", 0.1486, 0.4005, 0.8462], ["S", "2i", 0.3446, 0.198, 0.9772]]}}, "notes_on_the_results": {"notes": ["DFT reaches this structure both by itself and after a learned potential has taken the relaxation's first steps. No distortion of lower symmetry was looked for, except any that an order of spins or orbitals brings, so the crystal may be unstable against one.", "Its volume ends 8% smaller than in the measured structure from which it began. The calculation leaves out thermal and zero-point expansion.", "The strongest bonds, judged by their lengths, form separate C₅H₉N₃S groups, and the shortest contact between those is H–H at 2.34 Å. Between atoms other than H it is C–N at 3.24 Å.", "Another structure of this formula, a measured one (COD 2201354) in space group P2_1/c, made of separate C₅H₉N₃S molecules whose atoms are bonded differently, lies 31 meV per atom below the crystal. That structure has a formation energy of −0.085 eV per atom and 9.6 Å³ per atom, and is listed with 72 atoms in its primitive cell. On its own mesh of k-points, that structure's gap is 3.8 eV in r²SCAN+rVV10.", "The relaxed crystal is itself among the listed phases, and the Materials Project or the COD lists a sample in its space group.", "No moments survive from a start with parallel spins.", "The band gap is indirect, from a point near k = (−0.41, 0.49, 0.23) to a point near k = (0.29, 0.05, −0.42). The least direct gap lies at a point near k = (0.17, 0.12, −0.39). Here k is in the reciprocal axes of the conventional cell."]}, "run_times": {"relaxation_and_ground_state": ["The learned potential PET-MAD, first guess at the structure, which DFT may not use (36 atoms): 24 s on 4 vCPUs (AMD EPYC).", "r²SCAN+rVV10 single point, 2 runs (36 atoms, 36 k-points, spin-polarised): 12 to 13 s each on 16 vCPUs (AMD EPYC).", "r²SCAN+rVV10 relaxation, 5 runs (36 atoms): from 8 s (36 k-points, 2 steps) to 28 s (128 k-points, 2 steps) on 16 vCPUs (AMD EPYC), summing to 86 s.", "r²SCAN+rVV10 single point with band energies, 3 runs (36 atoms, 36 k-points): from 9 s (bands at 44 k-points) to 16 s (bands at 152 k-points) on 16 vCPUs (AMD EPYC), summing to 35 s.", "Together these used 41 vCPU-minutes."]}}